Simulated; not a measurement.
{"formula": "HfSeS", "space_group": "P3m1", "property": "second-order optical susceptibility", "method": {"name": "r²SCAN perturbation theory to third order, for the electrons at low frequency with the ions held, on the structure from r²SCAN+rVV10", "program": "The DFT code, with our own scripts for the figures over directions", "known_error": "In our tests on CdTe, ZnGeP₂, GaAs and ZnO, whose gaps in r²SCAN are under 1.5 eV, the largest entries were 1.2, 1.2, 1.35 and 3.2 times those measured with infrared light (ZnO's by Zu et al., arXiv:2304.14532), and a smaller entry was far rougher."}, "notes": ["The response has local fields but no excitons, and keeps r²SCAN's own gap, which is about 1.0 eV on its k-mesh, though a mesh can miss the band edges.", "d is half of χ⁽²⁾, in Voigt's notation with x along a and z along c. Symmetry, and Kleinman's at low frequency, gives the entries that aren't listed, and all change sign in the inverted crystal.", "A powder's d is Kurtz and Perry's root mean square over orientations, which ignores phase matching. The largest d is a size, without its sign.", "The values leave out spin–orbit coupling.", "The remaining notes are on the crystal's structure and ground state.", "With spin–orbit coupling a gap in r²SCAN+rVV10 is usually too narrow, so it needn't be nearer the real one than the gap without."], "caution": "The crystal's structure or ground state is in some doubt; see the notes after the results.", "values": {"powder_d_pm_per_V": 39.6, "largest_d_with_pump_and_harmonic_polarised_alike_pm_per_V": 59.1, "light_polarised_for_that_d": "at θ = 77° from z and φ = −30° from x", "d_pm_per_V": {"d22": 53.7, "d31": 14.9, "d33": -10.2}, "refractive_indices_for_light_polarised": {"across c": 3.217, "along c": 2.286}, "miller_ratio_pm_per_V": 0.089}, "structure": {"cell": {"a": 3.69, "c": 6.051}, "sites": [["Hf", "1a", 0, 0, 0], ["Se", "1b", "1/3", "2/3", 0.2655], ["S", "1c", "2/3", "1/3", 0.7708]], "relaxed_in": "r²SCAN+rVV10", "starting_structure": "a calculated one from the Materials Project"}, "ground_state": {"method": "r²SCAN+rVV10", "program": "dft", "energy_above_hull_meV_per_atom": 2, "magnetic_order": "none"}, "notes_on_the_results": {"notes": ["Miller's ratio is the powder's d over the cube of the mean linear susceptibility. The run bounds its own numerical error at 0.01 pm/V in an entry of d.", "The remaining notes are on the crystal's structure and ground state.", "At its size, the gap in r²SCAN+rVV10 is typically 20 to 40% too narrow, by our tests, and can be under half the real one."]}, "run_times": {"this_property": ["r²SCAN DFPT Raman tensors and χ⁽²⁾ with their ground state (3 atoms, 144 k-points, 1,352-point k-mesh for the density and further k-points of its own for the field's response): 2.8 min on 16 vCPUs (AMD EPYC)."]}}